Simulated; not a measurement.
{"formula": "CaY2Si2", "space_group": "P4/mbm", "property": "band gap", "method": {"name": "HSE06, without phonons or spin–orbit coupling", "program": "dft", "known_error": "In our tests HSE06 closed several narrow gaps, of up to 0.3 eV, and an optical one of 0.75 eV. A zero can also be false where the real crystal has a lower symmetry."}, "values": {"band_gap_eV": 0.0}, "structure": {"cell": {"a": 7.522, "c": 4.273}, "sites": [["Ca", "2a", 0, 0, 0], ["Y", "4h", 0.1774, 0.6774, 0.5], ["Si", "4g", 0.3868, 0.8868, 0]], "relaxed_in": "r²SCAN", "starting_structure": "a guess, made by putting other elements into another crystal's structure, and relaxing or resizing it with learned potentials"}, "ground_state": {"method": "r²SCAN", "program": "dft", "energy_above_hull_meV_per_atom": 31, "band_gap_eV": 0.0, "magnetic_order": "none"}, "run_times": {"this_property": ["HSE06 single point with band energies (10 atoms, 64 k-points, bands at 5 k-points): 22 s on 16 vCPUs (AMD EPYC)."]}}